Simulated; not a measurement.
{"material": "amorphous In₇₅Hf₂₅ oxide", "nominal_atomic_percent": {"Hf": 9.52, "In": 28.57, "O": 61.9}, "how_its_cells_were_made": "The learned potential PET-MAD-S 1.6 cooled 6 melts of about 98 atoms (starting temperature 3900 to 4400 K) at 85 to 290 K/ps, with its pressure corrected to DFT's, to 45% of their starting temperature, and then to 300 K in a few ps. VASP, in r²SCAN+rVV10 without spin, then relaxed each glass's atoms and volume at 0 K. Springs kept the hot anions from pairing. So fast a quench leaves more disorder than a real glass has, and the composition may really crystallise or unmix.", "cell": "Number 1 of 6. One cell's values scatter about the glass's.", "atoms_in_the_cell": {"Hf": 9, "In": 28, "O": 60}, "structure": {"method": "A learned potential's quench, last relaxed in r²SCAN+rVV10 by our DFT code.", "cubic_cell_side_angstrom": 10.808, "positions_angstrom": {"Hf": [[1.14, 9.31, 10.56], [3.19, 1.17, 10.15], [7.65, 4.42, 8.95], [0.29, 7.22, 2.36], [9.1, 2.01, 3.63], [3.15, 10.22, 2.25], [0.05, 9.51, 4.57], [5.88, 0.78, 3.37], [2.6, 6.46, 4.7]], "In": [[9.22, 7.44, 9.87], [8.29, 2.17, 6.7], [0.95, 1.05, 7.6], [8.52, 9.71, 1.71], [2.53, 3.99, 1.57], [5.2, 4.22, 3.3], [10.58, 4.53, 6.53], [8.66, 10.43, 8.88], [2.71, 3.59, 6.96], [5.64, 4.59, 6.4], [3.51, 7.04, 8.39], [6.03, 9.02, 7.57], [0.78, 5.43, 9.69], [5.73, 7.8, 3.92], [8.38, 5.11, 3.95], [7.21, 1.86, 0.66], [1.98, 1.84, 3.97], [8.46, 7.11, 6.76], [9.61, 4.19, 1.06], [5.11, 1.39, 7.44], [7.87, 10.06, 5.36], [3.35, 7.01, 1.2], [0.22, 1.43, 0.77], [5.44, 9.68, 10.68], [0.58, 8.33, 7.45], [3.16, 9.72, 5.44], [4.71, 4.54, 10.1], [6.59, 6.57, 0.99]], "O": [[9.42, 3.2, 5.18], [9.59, 0.23, 4.52], [0.79, 3.96, 0.47], [1.26, 10.03, 6.39], [1.9, 8.58, 1.64], [9.71, 0.93, 7.66], [3.14, 3.47, 3.42], [0.26, 7.23, 0.24], [0.11, 2.18, 2.81], [3.15, 9.99, 0.08], [3.96, 0.53, 3.98], [6.54, 3.35, 10.3], [4.55, 5.17, 1.47], [9.64, 8.83, 6.12], [7.91, 8.36, 8.45], [1.95, 8.28, 9.01], [7.23, 1.31, 4.91], [6.71, 4.13, 4.72], [10.41, 6.57, 8.09], [4.68, 10.31, 6.62], [7.21, 0.01, 7.32], [7.94, 0.81, 2.33], [9.82, 8.66, 3.04], [5.06, 10.72, 1.69], [5.11, 8.05, 1.28], [1.34, 2.25, 5.91], [7.11, 5.67, 7.44], [5.02, 0.65, 9.5], [2.88, 5.96, 10.22], [10.45, 10.22, 0.88], [5.78, 2.44, 2.31], [8.29, 3.52, 2.5], [6.85, 6.3, 3.0], [2.3, 1.16, 1.47], [9.49, 5.97, 5.43], [4.16, 5.05, 7.95], [1.1, 4.08, 8.18], [2.83, 7.65, 6.42], [4.41, 2.88, 6.04], [1.03, 7.72, 4.3], [1.7, 5.05, 5.66], [6.32, 5.88, 9.94], [3.74, 8.52, 3.77], [9.15, 3.74, 7.86], [4.95, 8.33, 9.12], [1.2, 0.57, 9.75], [6.82, 9.61, 3.53], [9.9, 5.69, 2.5], [2.07, 6.02, 2.59], [6.78, 8.15, 5.8], [10.34, 9.21, 9.18], [8.09, 7.97, 0.7], [9.1, 5.32, 10.17], [9.25, 2.31, 0.11], [3.45, 3.06, 10.71], [2.96, 1.69, 8.16], [7.45, 10.6, 10.63], [6.58, 2.93, 7.68], [4.57, 5.94, 4.68], [1.63, 10.51, 3.76]]}}, "density": {"method": "The volume that VASP's r²SCAN+rVV10 gave after the learned potential's quench.", "known_error": "It was 4% from the measured density (root mean square) in 45 oxide glasses and dense films.", "g_per_cm3": 7.6}, "thermal_conductivity": {"method": "Calculated by the harmonic theory of Allen and Feldman, in r²SCAN+rVV10 without spin, by our plane-wave PAW DFT code. That relaxed the cell's atoms again at its volume, to 0.003 eV/Å, and found its force constants by perturbation theory, at 500 eV and Γ. They were interpolated to 4×4×4 wavevectors, with the long-ranged forces of the Born charges. A mode's diffusivity sums its couplings to the others by the heat flux, and we gave that sum's delta function a Gaussian's standard deviation of 1 meV, which is four spacings of the lower half of the modes. The modes have Bose–Einstein statistics, and the structure is frozen at every temperature. Anharmonicity, the long free paths of sound waves, any electrons' heat and a film's interfaces are left out.", "known_error": "It usually reads low, and it failed its check on films. For about 55 bulk oxide glasses at room temperature, it gave a median 0.8 of the measured value, and 0.65 to 1.1 for eight in ten. About a quarter of those were measured as diffusivities, which we multiplied by our own heat capacities. For 19 oxide and nitride films the median was 0.8 too, but that range was 0.5 to 1.6, and it predicted the changes between one laboratory's films no better than assuming none. In–Zn and In–Ga–Zn oxides read 0.45 to 0.75, and no oxide of Hf or Zr could be checked. Other temperatures are nearly unchecked, and the cold values can be much lower still, as Si₃N₄'s was at 100 K.", "at_300_k_w_per_m_k": 0.81, "along_x_y_and_z_at_300_k_w_per_m_k": [0.821, 0.791, 0.816], "by_temperature_w_per_m_k": {"100 K": 0.448, "150 K": 0.591, "200 K": 0.691, "250 K": 0.761, "300 K": 0.81, "400 K": 0.869, "500 K": 0.901, "600 K": 0.92}}, "dielectric_response": {"method": "Perturbation theory in r²SCAN+rVV10 by our DFT code, on a shifted 2×2×2 mesh, with the ions' part from the harmonic modes at Γ. One soft mode can dominate that part in a cell.", "known_error": "These weren't themselves checked against measurements. In 356 oxide cells both constants were a median 2% above those of a method in VASP, whose static constant erred by about 25% against measured oxides. That one was 1.6 to 1.8 times too high for five of nine films with much La or Zr, and only 0.4 to 0.6 of the four highest measured constants, those of Nb₂O₅, SrTa₂O₆, LaLuO₃ and a bismuth borate.", "electronic_dielectric_constant": 4.43, "static_dielectric_constant": 17.9, "mean_born_charges_e": {"Hf": 4.86, "In": 3.33, "O": -2.28}}, "notes_on_the_results": {"remarks": ["1 of the 6 melts showed Bragg peaks at first, and ended amorphous only when cooled again, faster."]}, "run_times": ["r²SCAN+rVV10 relaxation, perturbation theory with a field and Allen–Feldman sums in our DFT code (97 atoms): 606 s on 16 vCPUs (AMD EPYC)."]}